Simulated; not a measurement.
{"formula": "SrAg2V4O12", "space_group": "P4/nbm", "property": "relaxed structure and formation energy", "method": {"name": "r²SCAN", "program": "dft", "known_error": "On oxides and halides in our tests, it missed measured formation enthalpies by 0.07 eV per atom and volumes by 1% on average. Its competing phases and elements may have used any of our builds. Put on one zero, their energies agreed within 0.13 meV per atom in nine of ten, but about one magnetic run in fifty ended in another state."}, "notes": ["A learned potential took the relaxation's first steps, and DFT finished it. No distortion of lower symmetry was looked for, except any that an order of spins or orbitals brings, so the crystal may be unstable against one.", "The hull is built from a list of measured and predicted phases of these elements, in the same method. Most of those were relaxed by a learned potential and then loosely by DFT, which in a few left the potential's cell as it was.", "In our tests the cohesive energies of 22 transition metals missed by 0.4 eV per atom on average, and a compound carries its elements' errors in proportion.", "A label such as O1 counts that element's sites, in the structure's order.", "The formation energy is relative to fcc Ag, fcc Sr (ferromagnetic in r²SCAN, unlike the real metal; the moments lower that metal by about 8 meV per Sr atom), bcc V and O₂ molecules.", "Our list of phases has no other structure of this formula, so none was compared.", "r²SCAN puts Cu's and Ag's filled d levels too high, so such a compound's gap is typically 0.8 to 1.5 eV too narrow, and can close."], "structure": {"origin_choice": 2, "cell": {"a": 10.543, "c": 4.976}, "sites": [["Ag", "4e", 0, 0, 0], ["Sr", "2a", 0.25, 0.25, 0], ["V", "8l", 0.5332, 0.25, 0.5], ["O", "8m", 0.1336, 0.8664, 0.3458], ["O", "16n", 0.0529, 0.1796, 0.2652]], "relaxed_in": "r²SCAN", "before_relaxation": {"source": "a calculated one from the Materials Project", "space_group": "P4/nbm", "origin_choice": 2, "cell": {"a": 10.738, "c": 5.087}, "sites": [["Ag", "4e", 0, 0, 0], ["Sr", "2a", 0.25, 0.25, 0], ["V", "8l", 0.5327, 0.25, 0.5], ["O", "8m", 0.133, 0.867, 0.349], ["O", "16n", 0.0532, 0.1803, 0.2632]]}}, "values": {"formation_energy_eV_per_atom": -2.332, "energy_above_hull_meV_per_atom": 0, "cohesive_energy_eV_per_atom": 5.51, "band_gap_eV": 2.18, "gap_is_direct": true, "least_direct_gap_eV": 2.18, "density_g_per_cm3": 4.2, "volume_Å3_per_atom": 14.55, "magnetic_order": "none", "dimensions_of_bonding": 3, "is_polar": false, "nearest_neighbours_Å": {"V–O": 1.66, "Ag–O": 2.37, "Sr–O": 2.57}, "neighbours": {"Ag": "6 O (4 at 2.37 and 2 at 2.63 Å) [AgO₆ octahedron, uneven bonds, angles 86 to 94°]", "Sr": "8 O at 2.57 Å [SrO₈ square antiprism]", "V": "4 O (2 at 1.66 and 2 at 1.79 Å) [VO₄ tetrahedron]", "O1": "2 V at 1.79 Å (129° apart) and 1 Ag at 2.63 Å", "O2": "1 V at 1.66 Å, 1 Ag at 2.37 Å and 1 Sr at 2.57 Å"}, "shortest_distances_of_other_pairs_Å": {"V–V": 3.23, "Ag–V": 3.64, "Ag–Sr": 3.73, "Sr–V": 3.89}, "lowest_mixture_of_other_formulas": [{"formula": "AgVO3", "space_group": "Cm", "share_of_atoms": 0.395, "formation_energy_eV_per_atom": -1.854, "structure_is_from": "the Materials Project"}, {"formula": "AgV3O8", "space_group": "P2_1/m", "share_of_atoms": 0.316, "formation_energy_eV_per_atom": -2.23, "structure_is_from": "the Materials Project"}, {"formula": "Sr2V2O7", "space_group": "P-1", "share_of_atoms": 0.289, "formation_energy_eV_per_atom": -3.033, "structure_is_from": "the Materials Project"}], "energy_above_that_mixture_meV_per_atom": -18}, "notes_on_the_results": {"notes": ["Through its 6 O, Ag shares edges with 2 Sr, and corners with 8 V. Through its 8 O, Sr shares edges with 4 Ag, and corners with 8 V. Through its 4 O, V shares corners with 4 Ag, 2 Sr and 2 V (V–O–V 129°).", "The relaxed crystal is itself among the listed phases, one from the Materials Project, and the Materials Project or the COD lists a sample in its space group.", "No moments survive from a start with parallel spins.", "The band gap is direct, at Z."]}, "run_times": {"relaxation_and_ground_state": ["The learned potential PET-OMat, first guess at the structure, which DFT may not use (38 atoms): 10 s on 4 vCPUs (AMD EPYC).", "r²SCAN single point (38 atoms, 24 k-points, spin-polarised): 35 s on 4 vCPUs (AMD EPYC).", "r²SCAN single point (38 atoms, 72 k-points): 12 s on 16 vCPUs (AMD EPYC).", "r²SCAN relaxation (38 atoms, 24 k-points, 7 steps): 17 s on 16 vCPUs (AMD EPYC).", "r²SCAN single point with band energies, 2 runs (38 atoms, 24 k-points): 17 s (bands at 21 k-points) and 18 s (bands at 36 k-points) on 16 vCPUs (AMD EPYC).", "Together these used 20 vCPU-minutes."]}}